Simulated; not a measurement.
{"formula": "LiF", "space_group": "Fm-3m", "property": "relaxed structure and ground state", "method": {"name": "vdW-DF-cx", "program": "VASP 6.6.1", "in_general": "The crystal is relaxed with density functional theory in VASP, a plane-wave PAW code, using vdW-DF-cx, a nonlocal van der Waals functional, with spin. DFT starts from a learned potential's guess (PET-MAD or PET-OMat) where that lies near the starting structure, and from the starting structure too where the guess goes far. A few collinear magnetic orders are tried wherever a moment survives, and the relaxation keeps the starting symmetry unless such an order lowers it. All this is at 0 K, for perfectly ordered crystals, without zero-point energy, spin–orbit coupling or a Hubbard U. VASP gives the energies, forces and stresses, and our own optimiser moves the atoms and the cell, with the stress corrected for the finite cutoff."}, "structure": {"cell": {"a": 4.05}, "sites": [["Li", "4a", 0, 0, 0], ["F", "4b", 0.5, 0.5, 0.5]], "relaxed_in": "vdW-DF-cx", "starting_structure": "a measured one from the Crystallography Open Database", "before_relaxation": {"space_group": "Fm-3m", "cell": {"a": 4.028}, "sites": [["Li", "4a", 0, 0, 0], ["F", "4b", 0.5, 0.5, 0.5]]}}, "values": {"volume_Å3_per_atom": 8.3, "density_g_per_cm3": 2.59, "formation_energy_eV_per_atom": -3.011, "band_gap_eV": 9.07, "least_direct_gap_eV": 9.07, "magnetic_order": "none"}, "measured": ["Measured at an unlisted temperature: a = 4.028 Å (Ott, Zeitschrift für Kristallographie, 1926; COD 1010990). Cells that old were often given in kX units, and so may be 0.2% too short. The relaxed volume is 1.6% larger."], "notes_on_the_results": {"notes": ["Relaxed LiF: space group Fm-3m, 2 atoms in the primitive cell, 8.30 Å³ per atom, 2.59 g/cm³", "Neighbours: Li has 6 F at 2.02 Å [LiF₆ octahedron]. F has 6 Li at 2.02 Å. The shortest Li–Li distance is 2.86 Å.", "Formation energy: −3.011 eV per atom, from bcc Li (space group Im-3m) and F₂ molecules.", "Magnetism: no moments survive from a start with parallel spins.", "Band gap (vdW-DF-cx): 9.07 eV, direct, at Γ."]}, "run_times": {"this_calculation": ["VASP, vdW-DF-cx single point, 2 runs (2 atoms): 10 s (7×7×7 k-mesh, spin-polarised, light settings) and 10 s (11×11×11 k-mesh) on 16 vCPUs (AMD EPYC).", "The learned potential PET-OMat, finite-difference Hessian to precondition DFT's relaxation (2 atoms): 6 s on 4 vCPUs (Intel Xeon).", "VASP, vdW-DF-cx relaxation (2 atoms, 7×7×7 k-mesh, 3 steps): 21 s on 16 vCPUs (Intel Xeon).", "VASP, vdW-DF-cx single point with band energies (2 atoms, 8×8×8 k-mesh, bands at 117 k-points): 38 s on 16 vCPUs (AMD EPYC).", "Together these used 21 vCPU-minutes."]}}